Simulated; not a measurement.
{"formula": "RhCu4Au3", "space_group": "I4/mmm", "property": "band gap", "method": {"name": "HSE06, without phonons or spin–orbit coupling", "program": "dft", "known_error": "In our tests HSE06 closed several narrow gaps, of up to 0.3 eV, and an optical one of 0.75 eV. A zero can also be false where the real crystal has a lower symmetry."}, "structure": {"cell": {"a": 4.03, "c": 13.809}, "sites": [["Rh", "2a", 0, 0, 0], ["Cu", "8g", 0, 0.5, 0.1214], ["Au", "2b", 0, 0, 0.5], ["Au", "4e", 0, 0, 0.2472]], "relaxed_in": "r²SCAN", "starting_structure": "a calculated one from the Alexandria database"}, "values": {"band_gap_eV": 0.0, "band_gap_with_spin_orbit_eV": null}, "ground_state": {"method": "r²SCAN", "program": "dft", "energy_above_hull_meV_per_atom": 15, "band_gap_eV": 0.0, "band_gap_with_spin_orbit_eV": 0.0, "magnetic_order": "none"}, "notes_on_the_results": {"notes": ["HSE06 with spin–orbit coupling wasn't run, since so plain a metal would have no gap with it either."]}, "run_times": {"this_property": ["HSE06 single point with band energies (8 atoms, 147 k-points, bands at 10 k-points): 25 s on 16 vCPUs (AMD EPYC)."]}}